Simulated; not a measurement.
{"formula": "MnNi5Pt6", "space_group": "Cmmm", "property": "magnetic ground state among collinear orders", "method": {"name": "r²SCAN", "program": "dft", "known_error": "On metals of V to Ni other than oxides and halides in our tests, it told rightly whether a magnet has a net moment or is an antiferromagnet in 82 of 96, made strong magnets' net moments 14% too large on average, and gave moments to 13 of 22 that have no magnetic order. Its competing phases and elements may have used any of our builds. Put on one zero, their energies agreed within 0.13 meV per atom in nine of ten, but about one magnetic run in fifty ended in another state."}, "notes": ["The moments are spins alone, and a site's is that within a sphere whose radius is about 0.4 of its atom's shortest bond.", "A label such as Ni1 counts that element's sites, in the structure's order.", "The values with spin–orbit coupling rest on a further run, with no atom moved and the spins started along c. All the others leave it out.", "Moments that are too large can reverse the polarisation's sign, as they do in iron.", "In our tests r²SCAN made most magnetic metals' net moments too large, a few by over half. A weak moment can be several times too large, and even a large one may not be real."], "caution": "Some of these results are doubtful; see the notes after them.", "structure": {"cell": {"a": 3.843, "b": 11.513, "c": 7.261}, "sites": [["Mn", "2a", 0, 0, 0], ["Ni", "2d", 0, 0, 0.5], ["Ni", "4i", 0, 0.3331, 0], ["Ni", "4j", 0, 0.3349, 0.5], ["Pt", "4l", 0, 0.5, 0.2566], ["Pt", "8n", 0, 0.1679, 0.2518]], "relaxed_in": "r²SCAN", "starting_structure": "a calculated one from the Alexandria database"}, "values": {"magnetic_order": "ferromagnetic", "kind_of_order_is_decided_in_this_method": true, "net_moment_μB_per_formula_unit": 10.66, "magnetisation_T": 0.77, "site_moments_μB": {"Mn": 3.91, "Ni1": 1.04, "Ni2": 0.97, "Ni3": 0.99, "Pt1": 0.37, "Pt2": 0.36}, "spin_polarisation_at_fermi_level_percent": -57, "with_spin_orbit": {"sizes_of_spin_moments_μB": {"Mn": 3.89, "Ni": 0.94, "Pt": 0.34}, "net_spin_moment_μB_per_formula_unit": 10.29}, "without_it_on_the_same_k_points": {"sizes_of_spin_moments_μB": {"Mn": 3.9, "Ni": 0.96, "Pt": 0.35}, "net_spin_moment_μB_per_formula_unit": 10.37}, "list_of_orders": [{"order": "parallel spins", "energy_meV_per_magnetic_atom": 0}, {"order": "spins opposed in none of the Mn–Mn pairs at 3.84 Å, none at 6.07 Å and half at 7.26 Å", "energy_meV_per_magnetic_atom": 8.6}, {"order": "parallel spins on Mn with Ni1, Ni2 and Ni3 opposed", "energy_meV_per_magnetic_atom": 11.7}, {"order": "spins opposed in all of the Mn–Mn pairs at 3.84 Å, half at 6.07 Å and all at 7.26 Å", "energy_meV_per_magnetic_atom": 12.1}]}, "ground_state": {"method": "r²SCAN", "program": "dft", "energy_above_hull_meV_per_atom": 13}, "notes_on_the_results": {"notes": ["By their coarse meshes of k-points, the list's energies can be several meV off.", "The polarisation is averaged over about 0.1 eV, and is negative since it favours the minority spin.", "This is the lowest state found from eight collinear starts. The list's distances and energies, per Mn or Ni atom, are from rougher runs with fewer k-points, on the structure relaxed from parallel spins. With the two compared states relaxed and with the full k-points, the best other state of short period (spins opposed in all of the pairs at 3.84 Å, half at 6.07 Å and all at 7.26 Å) lies 8.2 meV per Mn or Ni atom higher. An order that turns over less often, as with two layers up and two down, or unevenly, as with one spin in four, lies closer to parallel spins, at +6.0 meV per Mn or Ni atom with the full k-points, but isn't counted as the best other state. The list leaves out further states, from +13.6 up."]}}